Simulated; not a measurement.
{"formula": "Sr3Al2P4", "space_group": "C2/c", "property": "lattice thermal conductivity", "of": {"temperature_K": 300}, "method": {"name": "the phonons' Boltzmann equation with three-phonon, four-phonon and isotope scattering, and wave-like tunnelling between branches, on forces from r²SCAN", "program": "The DFT code, phono3py 4.13 and FourPhonon 1.3, with our own scripts for the force constants", "known_error": "In our test of r²SCAN near 300 K on 44 crystals that are bonded in three dimensions, it lay typically 13% above single crystals' measured values and 50% above polycrystals', and one in ten was off by a factor of 2."}, "notes": ["The crystal is taken as perfectly ordered, and any mixing of its elements on one kind of site, as in a solid solution, would usually lower the conductivity, and greatly if their masses differ widely.", "The conductivity is a mean over directions, for the perfect lattice as it is at 0 K, whether or not that survives to this temperature.", "The force constants were fitted to the forces in 78 randomly displaced supercells, with Born charges found by perturbation theory with r²SCAN.", "The strongest bonds set the cubic forces' share, which says little of a loosely held atom.", "The carriers' medians are weighted by the heat that each mode carries, and that of the free path needn't be the product of the other two. These medians follow whichever modes still carry the heat, so more scattering can raise them.", "Branches are counted from the lowest at each wavevector.", "The phonons' mesh has 350 wavevectors, and a listed mode's share of the heat is that of all its equivalent wavevectors together. The modes nearest Γ also stand for the longer waves that the mesh misses, so their shares, and those of the lowest frequencies, depend on the mesh.", "Tunnelling between branches is in the conductivity, and is left out of the shares of the heat and of the medians.", "The grains' walls are taken to scatter every phonon. The values by axis within one grain have the bulk crystal's tunnelling.", "An element's sites are numbered in the order in which the structure lists them.", "Wavevectors q are in the reciprocal axes of the conventional cell.", "The remaining notes are on the crystal's structure and ground state.", "The gap in r²SCAN is typically 20 to 30% too narrow, by our tests."], "caution": "The crystal's structure or ground state is in some doubt; see the notes after the results.", "structure": {"cell": {"a": 13.199, "b": 10.184, "c": 6.682, "beta": 91.21}, "sites": [["Sr", "4e", 0, 0.0983, 0.25], ["Sr", "8f", 0.1226, 0.3692, 0.5427], ["Al", "8f", 0.2051, 0.1231, 0.9197], ["P", "8f", 0.1186, 0.3225, 0.0237], ["P", "8f", 0.1608, 0.0789, 0.5789]], "relaxed_in": "r²SCAN", "starting_structure": "a calculated one from the Materials Project"}, "values": {"conductivity_W_per_m_K": 2.6, "conductivity_by_axis_W_per_m_K": {"a": 2.7, "b": 2.7, "c": 2.3}, "isotopically_pure_conductivity_W_per_m_K": 2.6, "conductivity_in_100_nm_grains_W_per_m_K": 1.6, "conductivity_by_axis_within_one_100_nm_grain_W_per_m_K": {"a": 1.6, "b": 1.7, "c": 1.4}, "frequency_below_which_heat_is_carried_in_100_nm_grains_cm-1": {"50%": 51, "90%": 184}, "percent_of_heat_by_the_lowest_three_branches_in_100_nm_grains": 63, "lattice_thermal_diffusivity_mm2_per_s": 1.7, "isochoric_heat_capacity_MJ_per_m3_K": 1.5, "heat_carriers": {"median_free_path_nm": 60, "median_speed_km_per_s": 3.0, "median_lifetime_ps": 17, "percent_of_heat_capacity_that_carries_half_the_heat": 0.37}, "frequency_below_which_heat_is_carried_cm-1": {"50%": 42, "90%": 118}, "percent_of_heat_by_frequency_cm-1": {"0 to 20": 12, "20 to 40": 31, "40 to 60": 32, "60 to 80": 6, "80 to 100": 5, "100 to 120": 4, "120 to 140": 2, "140 to 160": 0, "160 to 180": 1, "180 to 200": 2, "over 200": 5}, "percent_of_heat_by_branch": {"1": 25, "2": 30, "3": 22, "4": 2, "5": 2, "6": 1, "7 to 54": 18}, "modes_that_carry_the_most_heat": [{"branch": 1, "at": "q = (1/5, 0, 0)", "equivalent_wavevectors": 2, "frequency_cm-1": 15, "speed_km_per_s": 3.5, "lifetime_ps": 130, "percent_of_heat": 4.6}, {"branch": 3, "at": "q = (1/5, 1/5, 0)", "equivalent_wavevectors": 4, "frequency_cm-1": 47, "speed_km_per_s": 5.4, "lifetime_ps": 19, "percent_of_heat": 3.7}, {"branch": 1, "at": "q = (0, 0, 1/7)", "equivalent_wavevectors": 2, "frequency_cm-1": 20, "speed_km_per_s": 3.5, "lifetime_ps": 60, "percent_of_heat": 3.5}, {"branch": 3, "at": "q = (0, 1/5, 0)", "equivalent_wavevectors": 2, "frequency_cm-1": 40, "speed_km_per_s": 5.8, "lifetime_ps": 23, "percent_of_heat": 3.4}, {"branch": 3, "at": "q = (1/5, 0, 0)", "equivalent_wavevectors": 2, "frequency_cm-1": 28, "speed_km_per_s": 5.5, "lifetime_ps": 36, "percent_of_heat": 3.3}, {"branch": 2, "at": "q = (0, 1/5, 0)", "equivalent_wavevectors": 2, "frequency_cm-1": 22, "speed_km_per_s": 3.3, "lifetime_ps": 66, "percent_of_heat": 3.1}, {"branch": 2, "at": "q = (1/5, 0, 0)", "equivalent_wavevectors": 2, "frequency_cm-1": 17, "speed_km_per_s": 3.3, "lifetime_ps": 84, "percent_of_heat": 2.6}, {"branch": 1, "at": "q = (1/5, 1/5, 0)", "equivalent_wavevectors": 4, "frequency_cm-1": 25, "speed_km_per_s": 3.0, "lifetime_ps": 39, "percent_of_heat": 2.4}], "heat_capacity_weighted_anharmonic_linewidth_percent_of_frequency": 1.7, "cubic_forces_at_classical_thermal_displacements_percent_of_harmonic": 18, "four_phonon_percent_of_heat_carrying_phonons_scattering": 8, "tunnelling_percent_of_conductivity": 7}, "ground_state": {"method": "r²SCAN", "program": "dft", "energy_above_hull_meV_per_atom": 0, "magnetic_order": "none"}, "notes_on_the_results": {"notes": ["The conductivity would be 9% higher without four-phonon scattering, and unchanged in the relaxation-time approximation.", "Our own correction for the longest sound waves, which phono3py's mesh samples poorly, gives 18% of the conductivity.", "Tunnelling isn't calculated again for the mean values without four-phonon scattering, with one isotope of each element and in grains, but is held at 0.18 W/(m K).", "By the fitted force constants, the lowest optical mode at Γ is 62 cm⁻¹, moving the atoms mostly along c, with 98% of its kinetic energy on Sr (92% on Sr2); and the lowest mode of the waves that double the cell, at the zone-boundary point q = (1, 0, 0), is 52 cm⁻¹, moving the atoms mostly along c, with 92% of its kinetic energy on Sr (82% on Sr2 and 10% on Sr1).", "A separate calculation of its harmonic spectrum, by frozen waves, found no imaginary mode at its own wavevectors.", "The remaining notes are on the crystal's structure and ground state.", "Learned potentials relaxed some other structures of this formula and put them higher, and DFT didn't calculate them, so one may still be lower."]}, "run_times": {"this_property": ["Drawing of randomly displaced supercells: 2 s on 4 vCPUs (AMD EPYC).", "r²SCAN single point, 82 runs: from 7 s (54 atoms, 4 k-points) to 51 s (90 atoms, 12 k-points) on 16 vCPUs (AMD EPYC), summing to 24 min.", "r²SCAN DFPT permittivity and Born charges with their ground state (18 atoms, 32 k-points, further k-points of its own for the field's response): 74 s on 16 vCPUs (AMD EPYC).", "phono3py and FourPhonon, phonon Boltzmann transport with three-phonon scattering and randomly sampled four-phonon processes, after a fit of force constants to given forces (18 atoms, 350 three-phonon q-points): 5.7 min on 16 vCPUs (Intel Xeon).", "Together these used 8.1 vCPU-hours."]}}